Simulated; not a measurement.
{"formula": "ZnGa2S4", "space_group": "P-42m", "property": "dielectric response", "method": {"name": "r²SCAN perturbation theory, at 0 K", "program": "dft", "known_error": "In our tests against measurements, in r²SCAN, electronic permittivities of main-group and closed-shell compounds were typically 4% too high (65 crystals), and static ones under 20 were 4% off (85, mostly measured at room temperature)."}, "notes": ["The indices and the reflectance, at normal incidence, hold well below the gap and above the vibrations, and the polarisability is by Clausius and Mossotti's relation. A single permittivity is a mean over directions, and the single index and the reflectance follow from the mean electronic permittivity. The principal indices are listed lowest first, and the birefringence is their spread.", "Tensors have x along a and y in the plane of a and b, and a Born tensor is that of the atom at its site's listed position, with a row for each direction of the field.", "The listed frequencies are harmonic, at Γ and transverse, with each degenerate set given once. Stability away from Γ wasn't calculated.", "The static permittivity is for a cell that keeps its shape, so it leaves out any part from a piezoelectric strain.", "The remaining notes are on the crystal's structure and ground state.", "A real form can lie above another if it is made at high pressure or temperature. DFT can also misrank two forms, as r²SCAN puts rutile above anatase, and hcp Co above bcc.", "The gap in r²SCAN is typically 20 to 30% too narrow, by our tests."], "caution": "Some of these results are doubtful; see the notes after them.", "structure": {"cell": {"a": 5.191, "c": 5.387}, "sites": [["Zn", "1a", 0, 0, 0], ["Ga", "2f", 0.5, 0, 0.5], ["S", "4n", 0.2621, 0.2621, 0.2453]], "relaxed_in": "r²SCAN", "starting_structure": "a calculated one from the Materials Project"}, "values": {"static_permittivity": 8.86, "electronic_permittivity": 5.55, "ionic_permittivity": 3.31, "refractive_index": 2.36, "principal_refractive_indices": [2.341, 2.363, 2.363], "birefringence": 0.022, "reflectance_below_the_gap": 0.163, "electronic_polarisability_Å3_per_formula_unit": 20.9, "static_permittivity_tensor": [[9.06, 0, 0], [0, 9.06, 0], [0, 0, 8.46]], "electronic_permittivity_tensor": [[5.58, 0, 0], [0, 5.58, 0], [0, 0, 5.48]], "born_charges_e": [{"site": "Zn", "mean": 1.99, "tensor": [[1.73, 0, 0], [0, 1.73, 0], [0, 0, 2.52]]}, {"site": "Ga", "mean": 2.63, "tensor": [[3.15, 0, 0], [0, 2.59, 0], [0, 0, 2.15]]}, {"site": "S", "mean": -1.81, "tensor": [[-1.87, 0.57, -0.34], [0.57, -1.87, -0.34], [-0.3, -0.3, -1.7]]}], "infrared_active_frequencies_cm-1": [99, 128, 150, 272, 273, 314, 337, 347], "permittivity_that_each_adds": [0.02, 0.45, 0.66, 0.09, 0.24, 1.08, 0.31, 0.46], "other_optical_frequencies_cm-1": [107, 264, 344, 348, 354], "highest_polar_longitudinal_frequency_cm-1": 392}, "ground_state": {"method": "r²SCAN", "program": "dft", "energy_above_hull_meV_per_atom": 9, "magnetic_order": "none"}, "notes_on_the_results": {"notes": ["The k-mesh may be coarse for the vibrations. It wasn't refined further, since a small error in their forces would change the static permittivity by under 4%.", "Of the 3.31 that the ions add to the mean permittivity, 1.08 comes from the vibration at 314 cm⁻¹ (kinetic energy 78% S and 19% Ga), 0.66 from that at 150 cm⁻¹ (52% Ga and 48% S) and 0.46 from that at 347 cm⁻¹ (53% S and 47% Ga). The lowest vibration that adds 0.1 or more is at 128 cm⁻¹ (57% Zn and 38% S), and adds 0.45. The polar vibrations' mean frequency, weighted by what each adds and taken over inverse squares, is 205 cm⁻¹.", "The lowest optical vibration's kinetic energy is 48% Zn, 33% Ga and 18% S, and the highest one's 100% S.", "The remaining notes are on the crystal's structure and ground state.", "The crystal lies 9 meV per atom above another structure of this formula, one from the Materials Project in space group I-4."]}, "run_times": {"this_property": ["r²SCAN DFPT Γ-point phonons, permittivity and Born charges with their ground state (7 atoms, 96 k-points, further k-points of its own for the field's response): 44 s on 4 vCPUs (AMD EPYC 9R45)."]}}